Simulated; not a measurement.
{"formula": "KMnW2O8", "space_group": "C2/m", "property": "magnetic ground state among collinear orders", "method": {"name": "r²SCAN+U (U = 1.7 eV on Mn and 3 eV on W)", "program": "dft", "known_error": "On oxides and halides with a U in our tests, it told rightly whether a magnet has a net moment or is an antiferromagnet in 158 of 184, missed measured ordered moments by 0.3 μB on average, and gave an order to 10 of 11 that really have none. Its competing phases and elements may have used any of our builds. Put on one zero, their energies agreed within 0.13 meV per atom in nine of ten, but about one magnetic run in fifty ended in another state."}, "notes": ["The moments are spins alone, and a site's is that within a sphere whose radius is about 0.4 of its atom's shortest bond.", "A label such as O1 counts that element's sites, in the structure's order.", "The values with spin–orbit coupling rest on a further run, with no atom moved and the spins started along c. All the others leave it out.", "In our tests on oxides, the gap in r²SCAN with a U missed measured ones by 0.5 eV on average, and was about as often too wide as too narrow."], "caution": "Some of these results are doubtful; see the notes after them.", "values": {"magnetic_order": "antiferromagnetic", "kind_of_order_is_decided_in_this_method": true, "net_moment_μB_per_formula_unit": 0.0, "site_moments_μB": {"Mn": [3.3, -3.3], "O1": [0.03, -0.03]}, "with_spin_orbit": {"sizes_of_spin_moments_μB": {"Mn": 3.3}}, "without_it_on_the_same_k_points": {"sizes_of_spin_moments_μB": {"Mn": 3.3}}, "list_of_orders": [{"order": "the ground state's order (spins opposed in all of the Mn–Mn pairs at 5.64 Å, half at 5.76 Å and all at 7.04 Å)", "energy_meV_per_magnetic_atom": -3.8}, {"order": "spins opposed in all of the Mn–Mn pairs at 5.64 Å, half at 5.76 Å and none at 7.04 Å", "energy_meV_per_magnetic_atom": -3.8}, {"order": "spins opposed in none of the Mn–Mn pairs at 5.64 Å, all at 5.76 Å and all at 7.04 Å", "energy_meV_per_magnetic_atom": -1.8}, {"order": "spins opposed in none of the Mn–Mn pairs at 5.64 Å, all at 5.76 Å and none at 7.04 Å", "energy_meV_per_magnetic_atom": -1.8}, {"order": "parallel spins", "energy_meV_per_magnetic_atom": 0}]}, "structure": {"cell": {"a": 10.054, "b": 5.638, "c": 7.039, "beta": 93.36}, "sites": [["K", "2a", 0, 0, 0], ["Mn", "2c", 0, 0, 0.5], ["W", "4i", 0.3387, 0, 0.2519], ["O", "4i", 0.1757, 0, 0.3313], ["O", "4i", 0.3295, 0, 1.0042], ["O", "8j", 0.0723, 0.2367, 0.6699]], "relaxed_in": "r²SCAN+U (U = 1.7 eV on Mn and 3 eV on W)", "starting_structure": "a calculated one from the Open Quantum Materials Database"}, "ground_state": {"method": "r²SCAN+U", "program": "dft", "energy_above_hull_meV_per_atom": 59}, "notes_on_the_results": {"notes": ["By their coarse meshes of k-points, the list's energies can be several meV off.", "Spins are opposed in all of the Mn–Mn pairs at 5.64 Å and in half at 5.76 Å. The spins form alternating (1 1 −1) layers, 4.1 Å apart.", "This is the lowest state found from six collinear starts. The list's distances and energies, per Mn, are from rougher runs with fewer k-points, on the structure relaxed from parallel spins. With the full k-points, and relaxed only where that promised a gain, this state lies 3.8 meV per Mn below parallel spins. Relaxing this order promised next to no gain, so its structure is the one to which the parallel start relaxed. The list leaves out further states, from 0.0 up.", "The electrons with a U may settle in several states, and this is the lowest that a search found in this cell."]}}